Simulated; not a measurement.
{"formula": "La8IrPd2", "space_group": "C2/m", "property": "relaxed structure and formation energy", "method": {"name": "r²SCAN", "program": "dft", "known_error": "On alloys and other crystals with few anions or none in our tests, it missed measured formation enthalpies by 0.05 eV per atom and volumes by 1.5% on average. Its competing phases and elements may have used any of our builds. Put on one zero, their energies agreed within 0.13 meV per atom in nine of ten, but about one magnetic run in fifty ended in another state."}, "notes": ["The values with spin–orbit coupling rest on a further run, with no atom moved and the spins started along c. All the others leave it out.", "The hull is built from a list of measured and predicted phases of these elements, in the same method. Most of those were relaxed by a learned potential and then loosely by DFT, which in a few left the potential's cell as it was.", "In our tests the cohesive energies of 22 transition metals missed by 0.4 eV per atom on average, and a compound carries its elements' errors in proportion.", "The states at the Fermi level are averaged over about 0.1 eV.", "A label such as La1 counts that element's sites, in the structure's order.", "The formation energy is relative to double hcp La, fcc Ir and fcc Pd (ferromagnetic in r²SCAN, unlike the real metal; the moments lower that metal by about 10 meV per Pd atom).", "Our list of phases has no other structure of this formula, so none was compared."], "caution": "Some of these results are doubtful; see the notes after them.", "values": {"formation_energy_eV_per_atom": -0.483, "energy_above_hull_meV_per_atom": 35, "cohesive_energy_eV_per_atom": 4.73, "band_gap_eV": 0.0, "states_at_fermi_level_per_eV_per_atom": 0.9, "unenhanced_sommerfeld_coefficient_mJ_per_K2_per_mol_of_atoms": 2.13, "density_g_per_cm3": 6.96, "volume_Å3_per_atom": 32.9, "magnetic_order": "ferromagnetic", "kind_of_order_is_decided_in_this_method": false, "net_moment_μB_per_formula_unit": 1.38, "formation_energy_with_spin_orbit_eV_per_atom": -0.475, "band_gap_with_spin_orbit_eV": 0.0, "states_at_fermi_level_with_spin_orbit_per_eV_per_atom": 0.92, "dimensions_of_bonding": 3, "is_polar": false, "nearest_neighbours_Å": {"La–Ir": 2.81, "La–Pd": 3.02}, "neighbours": {"La1": "2 Pd at 3.07 Å (83° apart) and 8 La at 3.62 to 3.90 Å", "La2": "1 Ir at 2.97 Å, 2 Pd at 3.03 Å and 12 La at 3.88 to 4.20 Å [1 more Pd at 4.16 Å]", "La3": "2 Pd at 3.02 Å (85° apart) and 6 La at 3.62 to 3.88 Å", "La4": "2 Ir at 2.81 Å (92° apart), 1 Pd at 3.50 Å and 12 La at 3.82 to 4.15 Å", "Ir": "6 La (4 at 2.81 and 2 at 2.97 Å) [octahedron]", "Pd": "7 La (6 at 3.02 to 3.07 and 1 at 3.50 Å)"}, "lowest_mixture_of_other_formulas": [{"formula": "La7Pd3", "space_group": "P6_3mc", "share_of_atoms": 0.606, "formation_energy_eV_per_atom": -0.534, "structure_is_from": "the Materials Project"}, {"formula": "La3Ir", "space_group": "Pnma", "share_of_atoms": 0.364, "formation_energy_eV_per_atom": -0.535, "structure_is_from": "the Materials Project"}, {"formula": "La", "share_of_atoms": 0.03}], "energy_above_that_mixture_meV_per_atom": 35}, "structure": {"cell": {"a": 19.152, "b": 4.059, "c": 9.334, "beta": 94.17}, "sites": [["La", "4i", 0.0943, 0, 0.5348], ["La", "4i", 0.1538, 0, 0.9769], ["La", "4i", 0.277, 0, 0.6653], ["La", "4i", 0.4895, 0, 0.7909], ["Ir", "2a", 0, 0, 0], ["Pd", "4i", 0.3313, 0, 0.2607]], "relaxed_in": "r²SCAN", "before_relaxation": {"source": "a calculated one from the Alexandria database", "space_group": "C2/m", "cell": {"a": 19.067, "b": 4.092, "c": 9.144, "beta": 94.25}, "sites": [["La", "4i", 0.0957, 0, 0.5329], ["La", "4i", 0.1542, 0, 0.9799], ["La", "4i", 0.279, 0, 0.6629], ["La", "4i", 0.4915, 0, 0.7878], ["Ir", "2a", 0, 0, 0], ["Pd", "4i", 0.3299, 0, 0.2603]]}}, "notes_on_the_results": {"notes": ["DFT reaches this structure both by itself and after a learned potential has taken the relaxation's first steps. No distortion of lower symmetry was looked for, except any that an order of spins or orbitals brings, so the crystal may be unstable against one.", "The magnetic order is undecided, since the lowest states are too close to rank with confidence. DFT often gives a metal weak moments that the real one lacks, so this one's may not be real."]}, "run_times": {"relaxation_and_ground_state": ["The learned potential PET-MAD, first guess at the structure, which DFT may not use (11 atoms): 16 s on 4 vCPUs (AMD EPYC).", "r²SCAN single point, 3 runs (11 atoms): from 28 s (108 k-points, light settings) to 65 s (36 k-points, spin-polarised) on 4 vCPUs (AMD EPYC), summing to 2.3 min.", "r²SCAN single point, 18 runs: from 17 s (11 atoms, 240 k-points) to 2.6 min (22 atoms, 60 k-points, spin-polarised, light settings) on 16 vCPUs (AMD EPYC), summing to 16 min.", "r²SCAN relaxation, 5 runs (11 atoms): from 34 s (108 k-points, 9 steps) to 2.6 min (120 k-points, spin-polarised, 9 steps) on 16 vCPUs (AMD EPYC), summing to 6.4 min.", "r²SCAN single point with band energies (11 atoms, 240 k-points, bands at 204 k-points, spin-polarised): 99 s on 16 vCPUs (AMD EPYC).", "r²SCAN single point with density of states (11 atoms, 60 k-points, 480-point k-mesh for the density of states, spin-polarised): 57 s on 16 vCPUs (AMD EPYC).", "r²SCAN+SOC single point with density of states (11 atoms, 60 k-points, 480-point k-mesh for the density of states): 4.0 min on 16 vCPUs (AMD EPYC).", "Together these used 7.9 vCPU-hours."]}}